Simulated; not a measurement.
{"formula": "CoNi3Ga4", "space_group": "I4/mmm", "property": "magnetocrystalline anisotropy and orbital moments", "method": {"name": "r²SCAN with spin–orbit coupling, in the projected form, by second variation, summed by tetrahedra", "program": "dft", "known_error": "On 20 ferromagnetic metals in our tests, given their measured structures and orders, it had the measured easy direction for 16 and the anisotropy constant within a factor of two for 10, but another order can reverse its sign. r²SCAN has no unique form for spins that can tilt. On 60 random magnets with small cells, in the DFT code but with smearing, older PAW data and coarser k-meshes, the spin–orbit part in its multicollinear form, which we trust less, differed from the projected form's by a median of 21%, and had the other sign for 6. In the projected form, second variation came within 10% of self-consistent runs for 56 of the 58 of those that had both."}, "notes": ["The anisotropy is for 0 K, and includes the dipolar energy. We haven't tested the orbital moments against measurements.", "An element's sites are numbered as they come in the structure.", "The remaining notes are on the crystal's structure and ground state.", "r²SCAN puts the magnetic metals Cr, Fe and Co too low in energy beside many of their compounds, so one that has been made can seem unstable, most of all where that element is among its competing phases.", "r²SCAN can give a metal moments that are too large, or that the real one lacks, and can choose the wrong order."], "values": {"anisotropy_constant_MJ_per_m3": -0.014, "anisotropy_energy_meV_per_magnetic_atom": -0.0082, "easy_plane_at_right_angles_to": "c", "direction_is_clear_of_the_k_point_error": true, "orbital_moments_μB": {"spins along c": {"Co": 0.048, "Ni1": 0.013, "Ni2": 0.002}, "spins along a": {"Co": 0.052, "Ni1": 0.009, "Ni2": 0.004}}}, "structure": {"cell": {"a": 4.062, "c": 11.583}, "sites": [["Co", "2a", 0, 0, 0], ["Ni", "2b", 0, 0, 0.5], ["Ni", "4e", 0, 0, 0.2475], ["Ga", "8g", 0, 0.5, 0.1251]], "relaxed_in": "r²SCAN", "starting_structure": "a calculated one from the Alexandria database"}, "ground_state": {"method": "r²SCAN", "program": "dft", "energy_above_hull_meV_per_atom": 46, "magnetic_order": "antiferromagnetic"}, "notes_on_the_results": {"notes": ["In the calculated order, spins are parallel out to 5.74 Å, and opposed in all of the Co–Co pairs at 6.46 Å and in none at 8.12 Å. The real crystal's pattern can be another.", "Spin–orbit coupling is added to the collinear state by second variation. In r²SCAN the spin moments within atomic spheres are Co ±1.29, Ni1 ±0.25, Ni2 ±0.07 μB.", "The spins lie in the plane at right angles to c. Along c they cost 0.0082 meV per magnetic atom more, so K = −0.0137 MJ/m³, to within about 0.0052 from the k-points and how they are summed.", "In meV per magnetic atom, the energy along a less that along c is made of +0.0054 from spin–orbit coupling in second variation with smearing, −0.0008 from removing the smearing and −0.0127 from the dipolar fields between the atoms (without a sample's shape). Half the change in each element's spin–orbit energy is Co +0.0022, Ni +0.0035, Ga −0.0014. That splits what two elements cause together equally between them, and would add up to the first part if second order were exact.", "Orbital moments are means over a site's atoms, projected on orthogonalised (Löwdin) atomic orbitals, in second variation, and positive where parallel to the atom's spin.", "The dipolar part is summed over the spin density of the run without spin–orbit coupling. It leaves out each atom's field on itself, taking an atom to be all the points that lie nearest to it.", "In its projected form, r²SCAN sees the spin density only along the direction that is being tested, so a tilt of the spins away from that direction has no exchange field.", "The finest k-mesh has 1,600 points. The directions' energies are summed on it by tetrahedra, which have no smearing but converge more slowly with the k-mesh. The density, the spin and orbital moments and the elements' shares have a Gaussian smearing of 0.1 eV. The PAW data and the cutoff, of 561 eV, are the defaults of the DFT code."]}, "run_times": {"this_property": ["r²SCAN single point (16 atoms, 200 k-points, spin-polarised): 20 s on 4 vCPUs (Intel Xeon).", "NumPy and SciPy, dipolar sum over the spin density: 6 s on 4 vCPUs (Intel Xeon).", "r²SCAN single point with force-theorem magnetic anisotropy, continued from the converged state (16 atoms, 200 k-points, 1,600-point k-mesh for the non-self-consistent bands, spin-polarised): 6.3 min on 4 vCPUs (Intel Xeon).", "Together these used 27 vCPU-minutes."]}}